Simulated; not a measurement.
{"formula": "VO(AsO4)", "space_group": "Cc", "property": "relaxed structure and formation energy", "method": {"name": "r²SCAN", "program": "dft", "known_error": "On oxides and halides in our tests, it missed measured formation enthalpies by 0.07 eV per atom and volumes by 1% on average. Its competing phases and elements may have used any of our builds. Put on one zero, their energies agreed within 0.13 meV per atom in nine of ten, but about one magnetic run in fifty ended in another state."}, "notes": ["A learned potential took the relaxation's first steps, and DFT finished it. No distortion of lower symmetry was looked for, except any that an order of spins or orbitals brings, so the crystal may be unstable against one.", "The hull is built from a list of measured and predicted phases of these elements, in the same method. Most of those were relaxed by a learned potential and then loosely by DFT, which in a few left the potential's cell as it was.", "In our tests the cohesive energies of 22 transition metals missed by 0.4 eV per atom on average, and a compound carries its elements' errors in proportion.", "A label such as O1 counts that element's sites, in the structure's order.", "The formation energy is relative to bcc V, black As (not its usual form) and O₂ molecules.", "In our tests on thirteen oxides of pentavalent V, the gap in r²SCAN was from 13% narrower than the measured one to 30% wider, and more often wider."], "caution": "Some of these results are doubtful; see the notes after them.", "values": {"formation_energy_eV_per_atom": -1.864, "energy_above_hull_meV_per_atom": 0, "cohesive_energy_eV_per_atom": 4.97, "band_gap_eV": 2.33, "gap_is_direct": false, "least_direct_gap_eV": 2.35, "density_g_per_cm3": 3.91, "volume_Å3_per_atom": 12.5, "magnetic_order": "none", "dimensions_of_bonding": 3, "is_polar": true, "nearest_neighbours_Å": {"V–O": 1.57, "As–O": 1.67}, "neighbours": {"V": "5 O (1 at 1.57 and 4 at 1.87 to 1.90 Å) [VO₅ square pyramid; 1 more O at 2.51 Å]", "As": "4 O (1 at 1.67, 2 at 1.68 and 1 at 1.70 Å) [AsO₄ tetrahedron, angles 106 to 113°]", "O1, O2, O4 and O5": "1 As at 1.67 to 1.70 Å and 1 V at 1.87 to 1.90 Å (As–O–V 131 to 148°)", "O3": "1 V at 1.57 Å"}, "shortest_distances_of_other_pairs_Å": {"V–V": 3.92}, "lowest_mixture_of_other_formulas": [{"formula": "As2O5", "space_group": "P2_12_12_1", "share_of_atoms": 0.5, "formation_energy_eV_per_atom": -1.209, "structure_is_from": "the Materials Project"}, {"formula": "V2O5", "space_group": "P4/n", "share_of_atoms": 0.5, "formation_energy_eV_per_atom": -2.478, "structure_is_from": "our own calculations"}], "energy_above_that_mixture_meV_per_atom": -21}, "measured": ["Measured on VAsO5 (P21/c): volume 11.92 Å³/atom (298 K, diffraction)."], "structure": {"cell": {"a": 7.491, "b": 7.059, "c": 7.4, "beta": 116.59}, "sites": [["V", "4a", 0, 0.2318, 0], ["As", "4a", 0.2071, 0.3694, 0.708], ["O", "4a", 0.0412, 0.4932, 0.0185], ["O", "4a", 0.0826, 0.2264, 0.7922], ["O", "4a", 0.1914, 0.1666, 0.1931], ["O", "4a", 0.3158, 0.2264, 0.6053], ["O", "4a", 0.3799, 0.4949, 0.9005]], "relaxed_in": "r²SCAN", "before_relaxation": {"source": "a guess, made by putting other elements into another crystal's structure, and relaxing or resizing it with learned potentials", "space_group": "Cc", "cell": {"a": 7.433, "b": 7.184, "c": 7.424, "beta": 116.62}, "sites": [["V", "4a", 0, 0.2317, 0], ["As", "4a", 0.2078, 0.3729, 0.7092], ["O", "4a", 0.0408, 0.4906, 0.0206], ["O", "4a", 0.0839, 0.2294, 0.7935], ["O", "4a", 0.1959, 0.1689, 0.1967], ["O", "4a", 0.3133, 0.2295, 0.6036], ["O", "4a", 0.3843, 0.4961, 0.9016]]}}, "notes_on_the_results": {"notes": ["Through its 5 O, V shares corners with 4 As. Through its 4 O, As shares corners with 4 V.", "The V₂O₅ in the mixture lies 12 meV per atom below a measured form, which is in space group Pmmn (COD 2020756).", "Another structure of this formula, one from the Materials Project in space group Pnma, lies 4 meV per atom above the crystal, which counts as a tie, and its volume is about 4% larger.", "Another structure of this formula, a measured one (COD 2229493) in space group P2_1/c, lies 6 meV per atom above the crystal.", "The relaxed crystal is itself among the listed phases, one built by analogy with a form of VPO₅.", "No moments survive from a start with parallel spins.", "The band gap is indirect, from the zone-boundary point k = (0.5, 0.5, −0.5) to Γ. The least direct gap lies at Γ. Here k is in the reciprocal axes of the conventional cell."]}, "run_times": {"relaxation_and_ground_state": ["The learned potential PET-OMat, first guess at the structure, which DFT may not use (14 atoms): 14 s on 4 vCPUs (AMD EPYC).", "r²SCAN single point (14 atoms, 63 k-points, spin-polarised): 17 s on 4 vCPUs (AMD EPYC).", "r²SCAN single point (14 atoms, 243 k-points): 13 s on 16 vCPUs (AMD EPYC).", "r²SCAN relaxation (14 atoms, 63 k-points, 8 steps): 13 s on 16 vCPUs (AMD EPYC).", "r²SCAN single point with band energies (14 atoms, 63 k-points, bands at 109 k-points): 10 s on 16 vCPUs (AMD EPYC).", "r²SCAN single point with band energies (14 atoms, 63 k-points, bands at 27 k-points): 14 s on 4 vCPUs (AMD EPYC).", "Together these used 13 vCPU-minutes."]}}